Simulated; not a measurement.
{"formula": "RhSb3", "space_group": "Im-3", "property": "relaxed structure and ground state", "method": {"name": "optB86b-vdW", "program": "VASP 6.6.1", "in_general": "The crystal is relaxed with density functional theory in VASP, a plane-wave PAW code, using optB86b-vdW, a nonlocal van der Waals functional, with spin. DFT starts from a learned potential's guess (PET-MAD or PET-OMat) where that lies near the starting structure, and from the starting structure too where the guess goes far. A few collinear magnetic orders are tried wherever a moment survives, and the relaxation keeps the starting symmetry unless such an order lowers it. All this is at 0 K, for perfectly ordered crystals, without zero-point energy, spin–orbit coupling or a Hubbard U. VASP gives the energies, forces and stresses, and our own optimiser moves the atoms and the cell, with the stress corrected for the finite cutoff."}, "values": {"volume_Å3_per_atom": 25.32, "density_g_per_cm3": 7.68, "formation_energy_eV_per_atom": -0.355, "band_gap_eV": 0.0, "magnetic_order": "none"}, "structure": {"cell": {"a": 9.322}, "sites": [["Rh", "8c", 0.25, 0.25, 0.25], ["Sb", "24g", 0, 0.1547, 0.3395]], "relaxed_in": "optB86b-vdW", "starting_structure": "a measured one from the Crystallography Open Database", "before_relaxation": {"space_group": "Im-3", "cell": {"a": 9.232}, "sites": [["Rh", "8c", 0.25, 0.25, 0.25], ["Sb", "24g", 0, 0.1517, 0.342]]}}, "measured": ["Measured at an unlisted temperature: a = 9.232 Å (Acta Chemica Scandinavica A 28, 99, 1974; COD 9015265). The relaxed volume is 3.0% larger. In the measured cell, the relaxed fractional coordinates put every atom within 0.04 Å of its measured place."], "notes_on_the_results": {"notes": ["Relaxed RhSb₃: space group Im-3, 16 atoms in the primitive cell, 25.32 Å³ per atom, 7.68 g/cm³", "Neighbours: Rh has 6 Sb at 2.63 Å [octahedron, angles 85 to 95°]. Sb has 2 Rh at 2.63 Å and 2 Sb at 2.88 and 2.99 Å.", "Formation energy: −0.355 eV per atom, from fcc Rh (space group Fm-3m) and rhombohedral Sb (space group R-3m).", "Magnetism: no moments survive from a start with parallel spins.", "Band gap (optB86b-vdW): none, or under 0.05 eV, as the valence and conduction bands touch or nearly do. The density of states at the Fermi level, averaged over about 0.1 eV, is under 0.02 per eV per atom."]}, "run_times": {"this_calculation": ["VASP, optB86b-vdW single point, 2 runs (16 atoms): 1.9 min (3×3×3 k-mesh, spin-polarised, light settings) and 4.5 min (5×5×5 k-mesh) on 32 vCPUs (AMD EPYC).", "The learned potential PET-OMat, finite-difference Hessian to precondition DFT's relaxation (16 atoms): 13 s on 4 vCPUs (AMD EPYC).", "VASP, optB86b-vdW relaxation (16 atoms, 4×4×4 k-mesh, 3 steps): 4.8 min on 32 vCPUs (AMD EPYC).", "VASP, optB86b-vdW single point with band energies (16 atoms, 5×5×5 k-mesh, bands at 85 k-points): 16 min on 32 vCPUs (AMD EPYC).", "Together these used 15 vCPU-hours."]}}